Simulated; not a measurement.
{"title": "On bare CoO(100), SiF₄ converts the oxide: one Co atom leaves with F ligands, and the rest of the reagent stays", "sort": "conversion", "process": "A model of a step in thermal atomic layer etching. Materials and reagents are varied systematically, so this pair needn't be a known or workable etch.", "surface": "bare CoO(100). The reacting atom is one of the top Co atoms, chosen for its low coordination. It starts with 5 O as neighbours.", "notation": "Each energy is that of its equation's right side less the left, so it's negative where energy is released. What isn't in square brackets is a gas.", "series": [{"series": "On oxides, SiF₄ converts the oxide: a metal atom leaves with F ligands, and the rest of the reagent stays", "what_changes": "the surface", "here": "bare CoO(100)"}, {"series": "On the (100) face of a rock-salt oxide, SiF₄ converts the oxide: a metal atom leaves with F ligands, and the rest of the reagent stays", "what_changes": "the compound", "here": "CoO"}, {"series": "On bare CoO(100), a reagent converts the oxide: one Co atom leaves with F ligands, and the rest of the reagent stays", "what_changes": "the reagent", "here": "SiF₄"}], "method": {"slab": "The slab was cut from the crystal, at r²SCAN+rVV10's lattice, as a stoichiometric and nonpolar one whose ending the learned potential PET-MAD chose. Both its sides were relaxed in r²SCAN+rVV10 before its lowest atoms were held. Its ions start in high spin, in an antiferromagnetic order. The searches for lower electronic states keep that order, and no Hubbard U is used. For this record DFT relaxed all but the 32 held atoms of the slab's 128 (Co₆₄O₆₄), in a periodic cell of 11.94 by 12.27 Å at 76° (1.42 nm²) that is 25 Å high.", "dft": "Plane-wave PAW DFT in our DFT code, with a cutoff of 570 eV (around which the plane waves fade out), the Γ point alone, Gaussian smearing of 0.02 eV and a dipole correction. Each gas is one molecule in a box, at the same cutoff. Structures were converged on r²SCAN+rVV10's own forces, to 0.03 eV/Å unless a doubt says otherwise, by our optimiser, in which a learned potential only chooses the next point. Each energy is then a single point with a search for lower electronic states, magnetic ones included. The values in HSE06-D3(BJ), rev-vdW-DF2 and RPBE are such single points on r²SCAN+rVV10's structures, and not those methods' own minima or saddles. RPBE has no dispersion term, so can put a state that dispersion binds, as it does a large adsorbed molecule, far too high.", "search": "Each changed surface was searched with the potential PET-MAD-S 1.6, learned from r²SCAN without spin, with D3(BJ) added, in 432 relaxations from random starts, short hot dynamics, ligands placed anew and hops of anions. That potential was shown Mg in place of Co. The lowest forms were then annealed and ranked again by a second learned potential, for further starts. Only forms in which every ligand is whole and bonded to some metal atom or the new centre, and no other metal atom has moved by over 1.6 Å, were counted. Those counts include a deeper search, from new starts and with more moves of anions, for the surface with 1 Si in place of its Co atom, and 2 F adsorbed. Molecules' shapes and spins were searched with the learned potential OrbMol-v2. DFT relaxed the lowest one or few of each, and its own lowest is given. A lower form may exist."}, "known_errors": ["This sort of step hasn't been checked against measurements on surfaces.", "A search with twice the effort and another seed led DFT to a form of one of the changed surfaces over 0.1 eV lower in 11 of 46 repeated cases (by up to 1.33 eV). Those repeats were made without any deeper search. On halides, slabs with 1.5 to 2.1 times the atoms changed 12 cases' energies by 0.076 eV on average (2.1% of their mean size), and by at most 0.22. VASP, on the same structures and where it found the same total moments, changed 26 cases' energies by 0.035 eV on average (1.3% of their mean size), and by at most 0.18. A finer k-mesh changed 24 cases' energies by 0.007 eV on average (0.2% of their mean size), and by at most 0.08.", "With two or more ligands on the atom, one search alone can miss a far lower form. ", "Molecules and crystals passed our check of the changes between like cases, against measured or tabulated enthalpies, which include the vibrations that these energies lack. r²SCAN+rVV10's mean errors, with their shares of the enthalpies' mean size, were 0.17 eV (5%) for 19 sublimations of halides, 0.10 eV (9%) for 13 gaseous dimers and adducts, 0.31 eV (33%) for 9 gas reactions that each exchange two to four F for Cl (half of it from InF₃ alone) and 0.33 eV (35%) for 4 reactions that form gaseous acetylacetonates. In the first two groups its values mostly lie above the enthalpies. On r²SCAN+rVV10's structures the four shares were 4, 8, 50 and 52% in HSE06-D3(BJ); 11, 10, 39 and 46% in rev-vdW-DF2; 43, 42, 41 and 53% in RPBE; 4, 5, 35 and 24% in ωB97M-V.", "Energies are electronic ones, extrapolated to no smearing, with no zero-point, thermal or entropy terms and no spin–orbit coupling. They hold for this slab and coverage, and the slab's size wasn't varied for this case.", "These are differences between minima. No barrier was calculated, nor any decomposition of the ligands, and each gas is the one written molecule, though some would condense or form larger ones.", "A conversion counts from the free reagent and the bare surface, so it includes the binding of all that stays. The merely adsorbed reagent may lie far lower, so a negative value doesn't show that the oxide is etched."], "values": [{"quantity": "energy of the conversion", "definition": "[the starting surface] + SiF₄ → [the surface with 1 Si in place of its Co atom, and 2 F adsorbed] + CoF₂", "eV": {"r²SCAN+rVV10": 2.47, "HSE06-D3(BJ)": 2.48, "rev-vdW-DF2": 1.9, "RPBE": 1.91}, "agreement": "The 3 methods with dispersion agree on the sign, and span 0.58 eV, or 23% of r²SCAN+rVV10's value. RPBE, without dispersion, has the same sign as r²SCAN+rVV10."}], "notes": ["In rev-vdW-DF2 a slab has next to no gap where r²SCAN+rVV10 gives it one, so those values are less sure.", "HSE06-D3(BJ)'s values are less sure, since the program warned of the starting surface and the surface with 1 Si in place of its Co atom, and 2 F adsorbed (dispersion reference change).", "D3's coefficients for Co switch near these structures, by a step of about 0.08 eV for each such atom, so HSE06-D3(BJ)'s values, and any that build on them, are less sure.", "RPBE's values are less sure, since the program warned of CoF₂ (changed orbitals)."], "states": {"about": "All of these are r²SCAN+rVV10's, unless a key names another method. An atom's number is its place in the cell, and a bonded neighbour is any atom within about 1.3 times the sum of the covalent radii. Atoms' moments are Hirshfeld's. A slab's gap and edges are those of the whole thin slab at its k-points, surface states and underside included, so they aren't the material's own. Where a molecule has no bound empty level, its LUMO is a state of its box. The dipole is the whole cell's, and is positive where its positive end is on top. Numbers differ from state to state. Positions are those of the reacting atom, its ligands and their bonded neighbours, or of the atoms around a vacancy, with the vacuum along +z.", "each": [{"state": "the starting surface", "formula": "Co₆₄O₆₄", "bonded_neighbours_Å": {"Co55": "O103 2.09, O106 2.09, O81 2.10, O108 2.12, O105 2.12"}, "bonds_that_tie_it_to_the_surface_Å": {"Co55": [2.09, 2.09, 2.1, 2.12, 2.12]}, "bader_charges_e": {"Co55": 1.3}, "moments_muB": {"cell": 0.0, "Co55": 2.58, "sizes on the other Co": "2.53 to 2.58"}, "gap_eV": {"r²SCAN+rVV10": 1.05, "HSE06-D3(BJ)": 3.11}, "band_edges_from_the_vacuum_eV": {"r²SCAN+rVV10": {"highest_filled": -4.02, "lowest_empty": -2.96}, "HSE06-D3(BJ)": {"highest_filled": -5.07, "lowest_empty": -1.96}}, "dipole_e_Å": -0.01, "positions_Å": "Co55 2.99 6.04 12.30; O81 2.99 5.98 10.21; O103 1.49 7.51 12.33; O105 1.49 4.53 12.33; O106 4.48 7.51 12.33; O108 4.48 4.53 12.33"}, {"state": "SiF₄", "formula": "SiF₄", "bonded_neighbours_Å": {"Si1": "F4 1.56, F5 1.56, F2 1.56, F3 1.56"}, "bader_charges_e": {"Si1": 3.4, "F5": -0.85}}, {"state": "the surface with 1 Si in place of its Co atom, and 2 F adsorbed", "formula": "Co₆₃SiO₆₄F₂", "other_starts_relaxed_by_dft_lie_higher_by_eV": [0.07, 0.22, 0.64], "bonded_neighbours_Å": {"Si128": "F130 1.59, O104 1.64, O105 1.66, O102 1.67"}, "bonds_that_tie_it_to_the_surface_Å": {"Si128": [1.64, 1.66, 1.67]}, "ligands'_bonds_to_metal_atoms_Å": ["F: F129–Co50 2.03, F129–Co54 1.94", "F: F130–Si128 1.59"], "bader_charges_e": {"Si128": 3.31, "F129": -0.74, "F130": -0.88, "sum over the ligands": -1.62}, "moments_muB": {"cell": -3.0, "Si128": -0.01, "sizes on the other Co": "2.53 to 2.61"}, "gap_eV": {"r²SCAN+rVV10": 0.99, "HSE06-D3(BJ)": 3.08}, "band_edges_from_the_vacuum_eV": {"r²SCAN+rVV10": {"highest_filled": -4.59, "lowest_empty": -3.61}, "HSE06-D3(BJ)": {"highest_filled": -5.69, "lowest_empty": -2.6}}, "dipole_e_Å": -0.49, "positions_Å": "Co50 -0.10 5.79 12.50; Co54 -0.06 2.95 12.43; O102 1.59 7.55 12.49; O104 2.05 5.00 12.28; O105 4.14 7.13 12.32; Si128 2.74 6.38 12.81; F129 0.15 4.28 13.83; F130 2.89 6.24 14.38"}, {"state": "CoF₂", "formula": "CoF₂", "other_starts_relaxed_by_dft_lie_higher_by_eV": [0.0], "bonded_neighbours_Å": {"Co1": "F3 1.71, F2 1.71"}, "bader_charges_e": {"Co1": 1.3, "F2": -0.65, "F3": -0.65}, "moments_muB": {"molecule": 3.0, "Co1": 2.65, "F2": 0.17, "F3": 0.17}, "homo_lumo_gap_eV": {"r²SCAN+rVV10": 1.39, "HSE06-D3(BJ)": 4.07}, "positions_Å": "Co1 8.00 8.00 8.00; F2 9.27 8.11 9.15; F3 6.74 7.90 6.85"}]}, "run_times": ["r²SCAN+rVV10 relaxation in our DFT code, with the learned potential PET-MAD choosing the steps, 5 runs (128 to 130 atoms): 1,036 to 11,870 s each on 16 vCPUs (AMD EPYC, Intel Xeon, Intel Xeon 6975P-C, Intel Xeon Platinum 8259CL).", "r²SCAN+rVV10 single point in our DFT code, with a search for lower electronic states, 5 runs (128 to 130 atoms): 737 to 4,121 s each on 16 vCPUs (AMD EPYC, AMD EPYC 9755, Intel Xeon 6975P-C).", "search for low forms with the learned potential PET-MAD and D3(BJ), 4 runs (129 to 130 atoms): 1,106 to 2,428 s each on 16 vCPUs (AMD EPYC, Intel Xeon).", "search for low forms with the learned potential PET-MAD and D3(BJ) (128 atoms): 2,340 s on 32 vCPUs (AMD EPYC).", "rev-vdW-DF2 single point in our DFT code, with a search for lower electronic states, 2 runs (128 to 130 atoms): 273 to 542 s each on 16 vCPUs (AMD EPYC, Intel Xeon 6975P-C).", "RPBE single point in our DFT code, with a search for lower electronic states, 2 runs (128 to 130 atoms): 866 to 1,276 s each on 16 vCPUs (AMD EPYC, AMD EPYC 9755).", "HSE06-D3(BJ) single point in our DFT code, with a search for lower electronic states (128 atoms): 78 s on one H200.", "search for a molecule's low forms with the learned potential OrbMol-v2, 2 runs (3 to 5 atoms): 18 to 26 s each on 8 vCPUs (AMD EPYC).", "r²SCAN+rVV10 relaxation of a molecule in our DFT code, with the learned potential OrbMol-v2 choosing the steps, 3 runs (3 to 5 atoms): 15 to 204 s each on 16 vCPUs (AMD EPYC).", "r²SCAN+rVV10 single point of a molecule in our DFT code, with a search for lower electronic states, 3 runs (3 to 5 atoms): 31 to 192 s each on 8 vCPUs (AMD EPYC).", "rev-vdW-DF2 single point of a molecule in our DFT code, with a search for lower electronic states, 2 runs (3 to 5 atoms): 24 to 92 s each on 8 vCPUs (AMD EPYC).", "RPBE single point of a molecule in our DFT code, with a search for lower electronic states, 2 runs (3 to 5 atoms): 10 to 57 s each on 8 vCPUs (AMD EPYC).", "HSE06-D3(BJ) single point of a molecule in our DFT code, with a search for lower electronic states (5 atoms): 26 s on 8 vCPUs (AMD EPYC).", "ωB97M-V single point of a molecule in our DFT code, with a search for lower electronic states (5 atoms): 57 s on 8 vCPUs (AMD EPYC).", "anneals by molecular dynamics, and relaxations with a learned potential, and not DFT (130 atoms): 47 s on one shared H100.", "HSE06-D3(BJ) single point in our DFT code, with a search for lower electronic states (130 atoms): 132 s on one H100.", "HSE06-D3(BJ) single point of a molecule in our DFT code, with a search for lower electronic states (3 atoms): 25 s on one H200.", "ωB97M-V single point of a molecule in our DFT code, with a search for lower electronic states (3 atoms): 19 s on one H200."]}